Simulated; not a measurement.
{"formula": "Cu2SiS3", "space_group": "Cc", "property": "dielectric response", "method": {"name": "r²SCAN perturbation theory, at 0 K", "program": "dft", "known_error": "In our tests against measurements, in r²SCAN, electronic permittivities over 5, in transition metals' compounds, were typically 16% too high (12 crystals), and static ones under 20 in those compounds were 13% off (10, mostly measured at room temperature)."}, "notes": ["Our six compounds of Cu had electronic permittivities 15 to 38% too high.", "The indices and the reflectance, at normal incidence, hold well below the gap and above the vibrations, and the polarisability is by Clausius and Mossotti's relation. A single permittivity is a mean over directions, and the single index and the reflectance follow from the mean electronic permittivity. The principal indices are listed lowest first, and the birefringence is their spread.", "Tensors have x along a and y in the plane of a and b, and a Born tensor is that of the atom at its site's listed position, with a row for each direction of the field. An element's sites are numbered in the structure's order.", "The listed frequencies are harmonic, at Γ and transverse, with each degenerate set given once. Stability away from Γ wasn't calculated.", "The static permittivity is for a cell that keeps its shape, so it leaves out any part from a piezoelectric strain.", "The remaining notes are on the crystal's structure and ground state.", "r²SCAN puts Cu's and Ag's filled d levels too high, so such a compound's gap is typically 0.6 to 1.1 eV too narrow, and can close."], "values": {"static_permittivity": 9.73, "electronic_permittivity": 7.9, "ionic_permittivity": 1.83, "refractive_index": 2.81, "principal_refractive_indices": [2.773, 2.806, 2.853], "birefringence": 0.08, "reflectance_below_the_gap": 0.226, "electronic_polarisability_Å3_per_formula_unit": 17.4, "static_permittivity_tensor": [[9.21, 0, -0.48], [0, 9.47, 0], [-0.48, 0, 10.5]], "electronic_permittivity_tensor": [[7.71, 0, -0.1], [0, 7.88, 0], [-0.1, 0, 8.12]], "born_charges_e": [{"site": "Cu1", "mean": 0.63, "tensor": [[0.48, -0.1, 0.03], [0.16, 0.74, 0.01], [-0.04, -0.03, 0.68]]}, {"site": "Cu2", "mean": 0.65, "tensor": [[0.74, -0.07, 0.03], [0.13, 0.54, 0.07], [0.02, -0.23, 0.68]]}, {"site": "Si", "mean": 3.13, "tensor": [[3.21, 0.12, -0.18], [0.01, 3.05, -0.33], [-0.21, 0.05, 3.13]]}, {"site": "S1", "mean": -1.41, "tensor": [[-2.12, 0.01, -0.38], [0.04, -1.0, 0.01], [-0.37, -0.02, -1.1]]}, {"site": "S2", "mean": -1.38, "tensor": [[-1.35, 0.52, 0.21], [0.47, -1.78, -0.37], [0.23, -0.21, -1.02]]}, {"site": "S3", "mean": -1.63, "tensor": [[-0.95, 0.56, 0.3], [0.48, -1.56, -0.76], [0.37, -0.78, -2.37]]}], "infrared_active_frequencies_cm-1": [70, 72, 73, 83, 92, 96, 112, 116, 122, 151, 165, 174, 191, 209, 241, 261, 261, 274, 277, 286, 291, 302, 308, 312, 331, 352, 357, 383, 427, 475, 501, 553, 553], "permittivity_that_each_adds": [0.01, 0.01, 0.01, 0.01, 0.0, 0.01, 0.03, 0.0, 0.0, 0.01, 0.07, 0.03, 0.0, 0.01, 0.0, 0.01, 0.04, 0.07, 0.11, 0.05, 0.04, 0.01, 0.05, 0.04, 0.01, 0.04, 0.05, 0.48, 0.03, 0.22, 0.08, 0.26, 0.06], "other_optical_frequencies_cm-1": [], "highest_polar_longitudinal_frequency_cm-1": 581}, "structure": {"cell": {"a": 6.308, "b": 11.102, "c": 6.288, "beta": 108.31}, "sites": [["Cu", "4a", 0, 0.0875, 0], ["Cu", "4a", 0.0003, 0.2551, 0.4978], ["Si", "4a", 0.0216, 0.4152, 0.0203], ["S", "4a", 0.3716, 0.4158, 0.117], ["S", "4a", 0.3824, 0.2387, 0.6178], ["S", "4a", 0.3868, 0.0757, 0.1448]], "relaxed_in": "r²SCAN", "starting_structure": "a calculated one from the Materials Project"}, "ground_state": {"method": "r²SCAN", "program": "dft", "energy_above_hull_meV_per_atom": 6, "magnetic_order": "none"}, "notes_on_the_results": {"notes": ["Of the 1.83 that the ions add to the mean permittivity, 0.48 comes from the vibration at 383 cm⁻¹ (kinetic energy 59% S and 41% Si), 0.26 from that at 553 cm⁻¹ (63% Si and 37% S) and 0.22 from that at 475 cm⁻¹ (50% S and 50% Si). The lowest vibration that adds 0.1 or more is at 277 cm⁻¹ (85% S), and adds 0.11. The polar vibrations' mean frequency, weighted by what each adds and taken over inverse squares, is 336 cm⁻¹. That leaves out those under 165 cm⁻¹, which together add only 0.08.", "The lowest optical vibration's kinetic energy is 81% Cu and 17% S, and the highest one's 62% Si and 38% S."]}, "run_times": {"this_property": ["r²SCAN DFPT Γ-point phonons, permittivity and Born charges with their ground state (12 atoms, 80 k-points, 504-point k-mesh for the field's response in a reduced basis): 17 min on 16 vCPUs (Intel Xeon)."]}}